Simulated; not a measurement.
{"formula": "Ca4Y3S8", "space_group": "C2/m", "property": "optical response and colour of a metal", "method": {"name": "r²SCAN", "program": "dft", "known_error": "In our tests on 21 metals, its reflectance near 633 nm missed the measured one by 4 percentage points in the median, but by 19 to 28 in copper, TiN and AuAl₂, and in an earlier test by 38 in VN."}, "notes": ["The spectrum is that of independent particles, without local fields or spin–orbit coupling. The free electrons' damping isn't calculated, but taken as 0.1 eV. The transitions between bands are smeared by 0.1 eV, and their lifetimes, which would smooth peaks and dips, are left out.", "A reflectance is a flat surface's at normal incidence, and the colour is that of its mirror reflection in daylight. They and ε are means over polarisations. The film is free-standing and has that mean ε, and the sunlight is AM1.5G. The sphere is far smaller than the wavelength, and a value for a range is a mean over photon energy.", "The lowest plasmon is taken as the first energy at which ε₁ rises through zero with an ε₂ under 2, or under 5 if that zero is sharp. The strongest peak of energy loss can lie far higher."], "structure": {"cell": {"a": 11.134, "b": 11.19, "c": 7.902, "beta": 134.59}, "sites": [["Ca", "2a", 0, 0, 0], ["Ca", "2d", 0, 0.5, 0.5], ["Ca", "4e", 0.25, 0.25, 0], ["Y", "2b", 0, 0.5, 0], ["Y", "4f", 0.25, 0.25, 0.5], ["S", "4g", 0, 0.2519, 0], ["S", "4h", 0, 0.2514, 0.5], ["S", "4i", 0.2526, 0, 0.506], ["S", "4i", 0.259, 0, 0.0079]], "relaxed_in": "r²SCAN", "starting_structure": "a calculated one from the Alexandria database"}, "values": {"unscreened_plasma_energy_of_free_electrons_eV": 2.62, "least_unscreened_plasma_energy_over_polarisations_eV": 2.09, "polarisation_of_plasmon_and_onset": "in the direction in which the crystal conducts best", "lowest_plasmon_eV": 1.31, "interband_onset_eV": 3.58, "width_of_clear_window_above_plasmon_eV": 2.27, "reflectance_percent": {"450 nm": 17, "550 nm": 14, "633 nm": 11, "650 nm": 11}, "permittivity_at_633_nm": {"ε1": 4.1, "ε2": 0.23}, "interband_ε2": {"0.5 eV": 0.04, "0.75 eV": 0.02, "1 eV": 0.01, "1.25 eV": 0.12, "1.5 eV": 0.19, "2 eV": 0.15, "3 eV": 0.25, "5 eV": 4.6}, "colour_CIELAB": {"L*": 44, "a*": -2, "b*": -7, "C*": 7}, "sunlight_absorbed_by_an_opaque_piece_percent": 76, "daylight_through_a_10_nm_film_percent": 93, "width_of_hyperbolic_range_eV": 0.34, "absorption_of_a_small_sphere_in_water_um2_per_um3": {"400 to 700 nm": 1.1, "700 to 1350 nm": 9.8}, "mean_interband_ε2_from_800_to_2500_nm": 0.08}, "ground_state": {"method": "r²SCAN", "program": "dft", "energy_above_hull_meV_per_atom": 51, "magnetic_order": "none"}, "notes_on_the_results": {"notes": ["The free electrons' plasma energy is 2.62 eV (3.0 perpendicular to the ab plane, 2.7 along b and 2.1 along a). The plasmon is given for light polarised in the direction in which the crystal conducts best. With the transitions between bands, the lowest plasmon lies at 1.31 eV, where that polarisation's ε₁ rises through zero and ε₂, with the free electrons' part, is 0.41.", "Up to 8 eV, the mean ε₂ of the transitions between bands has local peaks of 0.47 at 2.5 eV and 6.6 at 6.7 eV. For light polarised in the direction in which the crystal conducts best, the ε₂ of the transitions between bands first reaches 1 at 3.58 eV. It stays under 1 from the plasmon up to 3.58 eV, which is a clear window of 2.27 eV.", "At 633 nm, depending on the polarisation, the reflectance runs from 8 to 16%, a contrast of 7 points by the unrounded values.", "Between 0.5 and 5 eV, a small sphere of it in water absorbs with its most prominent peak at 1.02 eV, where its cross-section for each volume is 48 μm² per μm³ and ε is −3.6 + 0.86i for the polarisation that absorbs most. The sphere's plasmon needs ε₁ near −3.5 and a small ε₂.", "From 0.92 eV to 1.26 eV the crystal is hyperbolic: ε₁ is negative for one polarisation and positive for another, and in both larger in size than ε₂. The loss matters least at 1.03 eV, where ε is −3.4 + 0.83i perpendicular to the ab plane and 1.7 + 0.40i along a. Its lower end is set by the positive ε₁, and just beyond it ε is 0.48 + 0.58i along a. Its upper end is set by the negative ε₁, and just beyond it ε is −0.39 + 0.45i perpendicular to the ab plane."]}, "run_times": {"this_property": ["r²SCAN single point with independent-particle optics (15 atoms, 192 k-points, 96-point k-mesh for the optics, 196 bands, k·p interpolation between the k-points): 56 s on 16 vCPUs (AMD EPYC)."]}}